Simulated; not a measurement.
{"formula": "Y4Zr3O12", "space_group": "P-1", "property": "shifts of the vibrations at Γ with pressure", "method": {"name": "harmonic modes at Γ, from force constants by perturbation theory in r²SCAN, in cells with 2% less and more volume, with the shape and atoms relaxed", "program": "The DFT code, with our own scripts for the modes and their slopes", "known_error": "In our tests on 14 insulators without moments, half of 62 measured slopes, all under 10 cm⁻¹ per GPa, were met within 0.4, and nine in ten within 1.1."}, "notes": ["A Grüneisen parameter is −d ln ν/d ln V, and a slope is that times the frequency over the bulk modulus, both at zero pressure and 0 K.", "In our tests, two codes' Grüneisen parameters differed by up to 0.15 for lines above 170 cm⁻¹, and mostly by up to 0.4 for those from 90 to 150, and none under 90 was compared. For a line near 90 cm⁻¹ that pressure softens fast, they were −5.9 and −4.4.", "Polar modes are taken at their transverse frequencies.", "The cell's angles change too, so the axes' changes needn't add up to the volume's.", "The remaining notes are on the crystal's structure and ground state.", "The gap in r²SCAN is typically 20 to 30% too narrow, by our tests."], "values": {"highest_mode_slope_cm-1_per_GPa": 4.1, "highest_mode_gruneisen_parameter": 0.97, "least_gruneisen_parameter_of_modes_from_50_cm-1": -2.6, "modes": [{"frequency_cm-1": 118, "symmetry": "Au", "allowed_in": "infrared", "gruneisen_parameter": -2.6, "slope_cm-1_per_GPa": -1.8, "kinetic_energy_and_motion": "O 46%, Zr 36%, Y 18%"}, {"frequency_cm-1": 123, "symmetry": "Ag", "allowed_in": "Raman", "gruneisen_parameter": -0.4, "slope_cm-1_per_GPa": -0.3, "kinetic_energy_and_motion": "Zr 50%, Y 34%, O 16%"}, {"frequency_cm-1": 139, "symmetry": "Au", "allowed_in": "infrared", "gruneisen_parameter": 1.4, "slope_cm-1_per_GPa": 1.2, "kinetic_energy_and_motion": "Y 55%, O 26%, Zr 19%"}, {"frequency_cm-1": 144, "symmetry": "Ag", "allowed_in": "Raman", "gruneisen_parameter": 1.5, "slope_cm-1_per_GPa": 1.3, "kinetic_energy_and_motion": "Y 86%"}, {"frequency_cm-1": 152, "symmetry": "Au", "allowed_in": "infrared", "gruneisen_parameter": 2.0, "slope_cm-1_per_GPa": 1.8, "kinetic_energy_and_motion": "Y 59%, Zr 38%"}, {"frequency_cm-1": 156, "symmetry": "Ag", "allowed_in": "Raman", "gruneisen_parameter": 2.2, "slope_cm-1_per_GPa": 2.0, "kinetic_energy_and_motion": "Y 75%, Zr 17%"}, {"frequency_cm-1": 161, "symmetry": "Au", "allowed_in": "infrared", "gruneisen_parameter": 0.8, "slope_cm-1_per_GPa": 0.8, "kinetic_energy_and_motion": "Y 48%, Zr 33%, O 19%"}, {"frequency_cm-1": 165, "symmetry": "Ag", "allowed_in": "Raman", "gruneisen_parameter": 1.2, "slope_cm-1_per_GPa": 1.1, "kinetic_energy_and_motion": "Y 68%, Zr 27%"}, {"frequency_cm-1": 182, "symmetry": "Au", "allowed_in": "infrared", "gruneisen_parameter": 1.17, "slope_cm-1_per_GPa": 1.3, "kinetic_energy_and_motion": "Zr 67%, Y 24%"}, {"frequency_cm-1": 190, "symmetry": "Ag", "allowed_in": "Raman", "gruneisen_parameter": 1.22, "slope_cm-1_per_GPa": 1.4, "kinetic_energy_and_motion": "Y 64%, O 19%, Zr 17%"}, {"frequency_cm-1": 202, "symmetry": "Ag", "allowed_in": "Raman", "gruneisen_parameter": 1.78, "slope_cm-1_per_GPa": 2.1, "kinetic_energy_and_motion": "Y 55%, Zr 34%"}, {"frequency_cm-1": 211, "symmetry": "Au", "allowed_in": "infrared", "gruneisen_parameter": 1.76, "slope_cm-1_per_GPa": 2.2, "kinetic_energy_and_motion": "Y 47%, Zr 39%"}, {"frequency_cm-1": 215, "symmetry": "Ag", "allowed_in": "Raman", "gruneisen_parameter": 1.81, "slope_cm-1_per_GPa": 2.3, "kinetic_energy_and_motion": "Y 66%, Zr 20%"}, {"frequency_cm-1": 218, "symmetry": "Au", "allowed_in": "infrared", "gruneisen_parameter": 1.54, "slope_cm-1_per_GPa": 2.0, "kinetic_energy_and_motion": "O 60%, Y 29%"}, {"frequency_cm-1": 223, "symmetry": "Au", "allowed_in": "infrared", "gruneisen_parameter": 0.95, "slope_cm-1_per_GPa": 1.3, "kinetic_energy_and_motion": "Zr 44%, Y 32%, O 25%"}, {"frequency_cm-1": 246, "symmetry": "Ag", "allowed_in": "Raman", "gruneisen_parameter": 1.71, "slope_cm-1_per_GPa": 2.5, "kinetic_energy_and_motion": "Y 51%, O 36%"}, {"frequency_cm-1": 246, "symmetry": "Au", "allowed_in": "infrared", "gruneisen_parameter": 1.89, "slope_cm-1_per_GPa": 2.8, "kinetic_energy_and_motion": "Y 46%, O 35%, Zr 19%"}, {"frequency_cm-1": 260, "symmetry": "Ag", "allowed_in": "Raman", "gruneisen_parameter": 1.49, "slope_cm-1_per_GPa": 2.3, "kinetic_energy_and_motion": "O 47%, Zr 27%, Y 25%"}, {"frequency_cm-1": 278, "symmetry": "Au", "allowed_in": "infrared", "gruneisen_parameter": 1.82, "slope_cm-1_per_GPa": 3.0, "kinetic_energy_and_motion": "O 48%, Zr 28%, Y 24%"}, {"frequency_cm-1": 287, "symmetry": "Au", "allowed_in": "infrared", "gruneisen_parameter": 1.76, "slope_cm-1_per_GPa": 3.0, "kinetic_energy_and_motion": "Zr 40%, O 33%, Y 27%"}, {"frequency_cm-1": 289, "symmetry": "Ag", "allowed_in": "Raman", "gruneisen_parameter": 1.73, "slope_cm-1_per_GPa": 3.0, "kinetic_energy_and_motion": "O 82%"}, {"frequency_cm-1": 294, "symmetry": "Au", "allowed_in": "infrared", "gruneisen_parameter": 1.39, "slope_cm-1_per_GPa": 2.4, "kinetic_energy_and_motion": "O 53%, Zr 31%, Y 16%"}, {"frequency_cm-1": 297, "symmetry": "Ag", "allowed_in": "Raman", "gruneisen_parameter": 1.54, "slope_cm-1_per_GPa": 2.7, "kinetic_energy_and_motion": "O 76%"}, {"frequency_cm-1": 316, "symmetry": "Ag", "allowed_in": "Raman", "gruneisen_parameter": 1.78, "slope_cm-1_per_GPa": 3.4, "kinetic_energy_and_motion": "O 58%, Zr 24%, Y 19%"}, {"frequency_cm-1": 328, "symmetry": "Ag", "allowed_in": "Raman", "gruneisen_parameter": 1.52, "slope_cm-1_per_GPa": 3.0, "kinetic_energy_and_motion": "O 85%"}, {"frequency_cm-1": 333, "symmetry": "Au", "allowed_in": "infrared", "gruneisen_parameter": 1.65, "slope_cm-1_per_GPa": 3.3, "kinetic_energy_and_motion": "O 86%"}, {"frequency_cm-1": 340, "symmetry": "Au", "allowed_in": "infrared", "gruneisen_parameter": 2.34, "slope_cm-1_per_GPa": 4.8, "kinetic_energy_and_motion": "O 80%, Y 15%"}, {"frequency_cm-1": 347, "symmetry": "Ag", "allowed_in": "Raman", "gruneisen_parameter": 1.23, "slope_cm-1_per_GPa": 2.6, "kinetic_energy_and_motion": "O 93%"}, {"frequency_cm-1": 348, "symmetry": "Au", "allowed_in": "infrared", "gruneisen_parameter": 1.52, "slope_cm-1_per_GPa": 3.2, "kinetic_energy_and_motion": "O 83%, Zr 15%"}, {"frequency_cm-1": 354, "symmetry": "Au", "allowed_in": "infrared", "gruneisen_parameter": 2.26, "slope_cm-1_per_GPa": 4.8, "kinetic_energy_and_motion": "O 86%"}, {"frequency_cm-1": 369, "symmetry": "Ag", "allowed_in": "Raman", "gruneisen_parameter": 1.83, "slope_cm-1_per_GPa": 4.0, "kinetic_energy_and_motion": "O 88%"}, {"frequency_cm-1": 377, "symmetry": "Au", "allowed_in": "infrared", "gruneisen_parameter": 1.31, "slope_cm-1_per_GPa": 3.0, "kinetic_energy_and_motion": "O 81%, Zr 16%"}, {"frequency_cm-1": 388, "symmetry": "Au", "allowed_in": "infrared", "gruneisen_parameter": 1.27, "slope_cm-1_per_GPa": 3.0, "kinetic_energy_and_motion": "O 84%; stretches Zr–O"}, {"frequency_cm-1": 389, "symmetry": "Ag", "allowed_in": "Raman", "gruneisen_parameter": 1.13, "slope_cm-1_per_GPa": 2.6, "kinetic_energy_and_motion": "O 87%; stretches Zr–O"}, {"frequency_cm-1": 397, "symmetry": "Au", "allowed_in": "infrared", "gruneisen_parameter": 1.76, "slope_cm-1_per_GPa": 4.2, "kinetic_energy_and_motion": "O 91%"}, {"frequency_cm-1": 404, "symmetry": "Ag", "allowed_in": "Raman", "gruneisen_parameter": 1.38, "slope_cm-1_per_GPa": 3.3, "kinetic_energy_and_motion": "O 96%"}, {"frequency_cm-1": 418, "symmetry": "Au", "allowed_in": "infrared", "gruneisen_parameter": 1.09, "slope_cm-1_per_GPa": 2.7, "kinetic_energy_and_motion": "O 96%; stretches Zr–O"}, {"frequency_cm-1": 422, "symmetry": "Ag", "allowed_in": "Raman", "gruneisen_parameter": 1.21, "slope_cm-1_per_GPa": 3.0, "kinetic_energy_and_motion": "O 96%"}, {"frequency_cm-1": 423, "symmetry": "Au", "allowed_in": "infrared", "gruneisen_parameter": 1.25, "slope_cm-1_per_GPa": 3.1, "kinetic_energy_and_motion": "O 89%; stretches Zr–O"}, {"frequency_cm-1": 437, "symmetry": "Ag", "allowed_in": "Raman", "gruneisen_parameter": 1.09, "slope_cm-1_per_GPa": 2.8, "kinetic_energy_and_motion": "O 99%"}, {"frequency_cm-1": 469, "symmetry": "Ag", "allowed_in": "Raman", "gruneisen_parameter": 1.37, "slope_cm-1_per_GPa": 3.8, "kinetic_energy_and_motion": "O 93%"}, {"frequency_cm-1": 483, "symmetry": "Ag", "allowed_in": "Raman", "gruneisen_parameter": 1.27, "slope_cm-1_per_GPa": 3.7, "kinetic_energy_and_motion": "O 95%; stretches Zr–O"}, {"frequency_cm-1": 488, "symmetry": "Au", "allowed_in": "infrared", "gruneisen_parameter": 1.59, "slope_cm-1_per_GPa": 4.6, "kinetic_energy_and_motion": "O 97%; stretches Zr–O"}, {"frequency_cm-1": 496, "symmetry": "Ag", "allowed_in": "Raman", "gruneisen_parameter": 1.92, "slope_cm-1_per_GPa": 5.7, "kinetic_energy_and_motion": "O 99%; stretches Zr–O"}, {"frequency_cm-1": 509, "symmetry": "Au", "allowed_in": "infrared", "gruneisen_parameter": 1.49, "slope_cm-1_per_GPa": 4.5, "kinetic_energy_and_motion": "O 98%; stretches Zr–O"}, {"frequency_cm-1": 526, "symmetry": "Ag", "allowed_in": "Raman", "gruneisen_parameter": 1.4, "slope_cm-1_per_GPa": 4.4, "kinetic_energy_and_motion": "O 98%"}, {"frequency_cm-1": 527, "symmetry": "Au", "allowed_in": "infrared", "gruneisen_parameter": 1.32, "slope_cm-1_per_GPa": 4.2, "kinetic_energy_and_motion": "O 98%; stretches Zr–O"}, {"frequency_cm-1": 559, "symmetry": "Ag", "allowed_in": "Raman", "gruneisen_parameter": 1.45, "slope_cm-1_per_GPa": 4.8, "kinetic_energy_and_motion": "O 99%; stretches Zr–O"}, {"frequency_cm-1": 565, "symmetry": "Au", "allowed_in": "infrared", "gruneisen_parameter": 1.07, "slope_cm-1_per_GPa": 3.6, "kinetic_energy_and_motion": "O 97%"}, {"frequency_cm-1": 574, "symmetry": "Au", "allowed_in": "infrared", "gruneisen_parameter": 1.21, "slope_cm-1_per_GPa": 4.2, "kinetic_energy_and_motion": "O 96%"}, {"frequency_cm-1": 619, "symmetry": "Ag", "allowed_in": "Raman", "gruneisen_parameter": 1.25, "slope_cm-1_per_GPa": 4.6, "kinetic_energy_and_motion": "O 98%"}, {"frequency_cm-1": 660, "symmetry": "Au", "allowed_in": "infrared", "gruneisen_parameter": 0.87, "slope_cm-1_per_GPa": 3.4, "kinetic_energy_and_motion": "O 98%; stretches Zr–O"}, {"frequency_cm-1": 672, "symmetry": "Ag", "allowed_in": "Raman", "gruneisen_parameter": 1.05, "slope_cm-1_per_GPa": 4.2, "kinetic_energy_and_motion": "O 98%; stretches Zr–O"}, {"frequency_cm-1": 718, "symmetry": "Ag", "allowed_in": "Raman", "gruneisen_parameter": 0.97, "slope_cm-1_per_GPa": 4.1, "kinetic_energy_and_motion": "O 99%; stretches Zr–O"}], "bulk_modulus_GPa": 167, "percent_change_of_axes_for_1_percent_of_volume": {"a": 0.26, "b": 0.28, "c": 0.46}}, "structure": {"cell": {"a": 6.318, "b": 6.37, "c": 6.552, "alpha": 99.88, "beta": 98.48, "gamma": 99.61}, "sites": [["Y", "2i", 0.3027, 0.1345, 0.6097], ["Y", "2i", 0.3871, 0.6996, 0.8659], ["Zr", "1a", 0, 0, 0], ["Zr", "2i", 0.1518, 0.6025, 0.3301], ["O", "2i", 0.0224, 0.6788, 0.8823], ["O", "2i", 0.0787, 0.9126, 0.3046], ["O", "2i", 0.1716, 0.4303, 0.5746], ["O", "2i", 0.3138, 0.0662, 0.9406], ["O", "2i", 0.4114, 0.8115, 0.5657], ["O", "2i", 0.4137, 0.5837, 0.1795]], "relaxed_in": "r²SCAN", "starting_structure": "a calculated one from the Materials Project"}, "ground_state": {"method": "r²SCAN", "program": "dft", "energy_above_hull_meV_per_atom": 0, "magnetic_order": "none"}, "notes_on_the_results": {"notes": ["A separate calculation of its harmonic spectrum, by frozen waves, found no imaginary mode at its own wavevectors."]}, "run_times": {"this_property": ["r²SCAN relaxation in a fixed cell, 7 runs (19 atoms, 168 k-points): from 18 s (1 step) to 37 s (5 steps) on 16 vCPUs (AMD EPYC), summing to 3.7 min.", "r²SCAN relaxation in a fixed cell, 4 runs (19 atoms, 168 k-points): from 23 s to 25 s (both of those: 3 steps) on 16 vCPUs (AMD EPYC), summing to 96 s.", "r²SCAN DFPT Γ-point phonons with their ground state, 3 runs (19 atoms, 48 k-points): 42 to 43 s each on 16 vCPUs (AMD EPYC), summing to 2.1 min.", "Together these used 2.0 vCPU-hours."]}}